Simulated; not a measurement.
{"formula": "PbTaSe2", "space_group": "P-6m2", "property": "relaxed structure and ground state", "method": {"name": "optB88-vdW", "program": "VASP 6.6.1", "in_general": "The crystal is relaxed with density functional theory in VASP, a plane-wave PAW code, using optB88-vdW, a nonlocal van der Waals functional, with spin. DFT starts from a learned potential's guess (PET-MAD or PET-OMat) where that lies near the starting structure, and from the starting structure too where the guess goes far. A few collinear magnetic orders are tried wherever a moment survives, and the relaxation keeps the starting symmetry unless such an order lowers it. All this is at 0 K, for perfectly ordered crystals, without zero-point energy, spin–orbit coupling or a Hubbard U. VASP gives the energies, forces and stresses, and our own optimiser moves the atoms and the cell, with the stress corrected for the finite cutoff."}, "structure": {"cell": {"a": 3.48, "c": 9.477}, "sites": [["Pb", "1a", 0, 0, 0], ["Ta", "1d", "1/3", "2/3", 0.5], ["Se", "2g", 0, 0, 0.3242]], "relaxed_in": "optB88-vdW", "starting_structure": "a measured one from the Crystallography Open Database", "before_relaxation": {"space_group": "P-6m2", "cell": {"a": 3.44, "c": 9.35}, "sites": [["Pb", "1a", 0, 0, 0], ["Ta", "1d", "1/3", "2/3", 0.5], ["Se", "2g", 0, 0, 0.31]]}}, "values": {"volume_Å3_per_atom": 24.85, "density_g_per_cm3": 9.12, "formation_energy_eV_per_atom": -0.671, "band_gap_eV": 0.0, "magnetic_order": "none"}, "measured": ["Measured at an unlisted temperature: a = 3.440 Å and c = 9.350 Å (Physica B and C (Netherland) 99, 121, 1980; COD 1537921). The relaxed volume is 3.7% larger. In the measured cell, the relaxed fractional coordinates put every atom within 0.14 Å of its measured place. One Pb atom's 2 nearest Se in the measured crystal lie at a mean of 2.90 Å, and in the relaxed one the same atoms lie at a mean of 3.07 Å. One Ta atom's 6 nearest Se in the measured crystal lie at a mean of 2.66 Å, and in the relaxed one the same atoms lie at a mean of 2.61 Å. Either the calculation or the measurement may be at fault, since published coordinates are often much less sure than the cell."], "notes_on_the_results": {"notes": ["Relaxed PbTaSe₂: space group P-6m2, 4 atoms in the primitive cell, 24.85 Å³ per atom, 9.12 g/cm³", "Neighbours: Pb has 2 Se at 3.07 Å (180° apart) and 6 Pb at 3.48 Å. Ta has 6 Se at 2.61 Å and 6 Ta at 3.48 Å [TaSe₆ trigonal prism]. Se has 3 Ta at 2.61 Å and 1 Pb at 3.07 Å.", "DFT ends in this structure both from the starting structure and from a learned potential's guess.", "Formation energy: −0.671 eV per atom, from fcc Pb (space group Fm-3m), bcc Ta (space group Im-3m) and trigonal Se (space group P3_121).", "Magnetism: no moments. No lower state came from starting with parallel spins.", "Band gap (optB88-vdW): none, so it is a metal. The density of states at the Fermi level, averaged over about 0.1 eV, is 0.50 per eV per atom."]}, "run_times": {"this_calculation": ["VASP, optB88-vdW single point, 4 runs (4 atoms, light settings): from 32 s (50 k-points, spin-polarised) to 50 s (324 k-points) on 16 vCPUs, summing to 2.8 min.", "The learned potential PET-OMat, finite-difference Hessian to precondition DFT's relaxation, 3 runs (4 atoms): 7 s each on 4 vCPUs (Intel Xeon), summing to 21 s.", "VASP, optB88-vdW relaxation, 3 runs (4 atoms): from 59 s (147 k-points, 4 steps) to 2.2 min (1,350 k-points, 3 steps) on 16 vCPUs, summing to 4.5 min.", "VASP, optB88-vdW single point with band energies (4 atoms, 605 k-points, bands at 120 k-points): 50 s on 16 vCPUs (AMD EPYC).", "Together these used 2.2 vCPU-hours."]}}